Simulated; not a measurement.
{"formula": "Li2NiAl8", "space_group": "P4/mmm", "property": "relaxed structure and formation energy", "method": {"name": "r²SCAN", "program": "dft", "known_error": "On alloys and other crystals with few anions or none in our tests, it missed measured formation enthalpies by 0.05 eV per atom and volumes by 1.5% on average. Its competing phases and elements may have used any of our builds. Put on one zero, their energies agreed within 0.13 meV per atom in nine of ten, but about one magnetic run in fifty ended in another state."}, "notes": ["A learned potential took the relaxation's first steps, and DFT finished it. No distortion of lower symmetry was looked for, except any that an order of spins or orbitals brings, so the crystal may be unstable against one.", "The hull is built from a list of measured and predicted phases of these elements, in the same method. Most of those were relaxed by a learned potential and then loosely by DFT, which in a few left the potential's cell as it was.", "In our tests the cohesive energies of 22 transition metals missed by 0.4 eV per atom on average, and a compound carries its elements' errors in proportion.", "The states at the Fermi level are averaged over about 0.1 eV.", "A label such as Al1 counts that element's sites, in the structure's order.", "The formation energy is relative to bcc Li, ferromagnetic fcc Ni and fcc Al.", "Our list of phases has no other structure of this formula, so none was compared."], "values": {"formation_energy_eV_per_atom": -0.215, "energy_above_hull_meV_per_atom": 10, "cohesive_energy_eV_per_atom": 3.54, "band_gap_eV": 0.0, "states_at_fermi_level_per_eV_per_atom": 0.27, "unenhanced_sommerfeld_coefficient_mJ_per_K2_per_mol_of_atoms": 0.64, "density_g_per_cm3": 2.78, "volume_Å3_per_atom": 15.64, "magnetic_order": "none", "dimensions_of_bonding": 3, "is_polar": false, "nearest_neighbours_Å": {"Ni–Al": 2.43, "Al–Al": 2.68, "Li–Al": 2.79}, "neighbours": {"Li": "12 Al (4 at 2.79, 4 at 2.84 and 4 at 2.87 Å)", "Ni": "8 Al at 2.43 Å [cube]", "Al1": "8 Al (4 at 2.83 and 4 at 2.87 Å) and 4 Li at 2.84 Å [cuboctahedron]", "Al2": "8 Al (4 at 2.79 and 4 at 2.83 Å) and 4 Li at 2.87 Å [cuboctahedron]", "Al3": "2 Ni at 2.43 Å (113° apart), 7 Al (1 at 2.68, 2 at 2.79 and 4 at 2.87 Å) and 2 Li at 2.79 Å"}, "shortest_distances_of_other_pairs_Å": {"Li–Ni": 3.25, "Li–Li": 3.97}, "lowest_mixture_of_other_formulas": [{"formula": "LiNiAl3", "space_group": "Pm-3m", "share_of_atoms": 0.455, "formation_energy_eV_per_atom": -0.418, "structure_is_by_analogy": true}, {"formula": "Al", "share_of_atoms": 0.364}, {"formula": "LiAl", "space_group": "Fd-3m", "share_of_atoms": 0.182, "formation_energy_eV_per_atom": -0.193, "structure_is_from": "the Materials Project"}], "energy_above_that_mixture_meV_per_atom": 10}, "structure": {"cell": {"a": 4.054, "c": 10.468}, "sites": [["Li", "2g", 0, 0, 0.3104], ["Ni", "1a", 0, 0, 0], ["Al", "2e", 0, 0.5, 0.5], ["Al", "2h", 0.5, 0.5, 0.311], ["Al", "4i", 0, 0.5, 0.1278]], "relaxed_in": "r²SCAN", "before_relaxation": {"source": "a calculated one from the Alexandria database", "space_group": "P4/mmm", "cell": {"a": 4.061, "c": 10.663}, "sites": [["Li", "2g", 0, 0, 0.3116], ["Ni", "1a", 0, 0, 0], ["Al", "2e", 0, 0.5, 0.5], ["Al", "2h", 0.5, 0.5, 0.31], ["Al", "4i", 0, 0.5, 0.1281]]}}, "notes_on_the_results": {"notes": ["The relaxed crystal is itself among the listed phases, one from Alexandria.", "No moments survive from a start with parallel spins."]}, "run_times": {"relaxation_and_ground_state": ["The learned potential PET-OMat, first guess at the structure, which DFT may not use (11 atoms): 12 s on 4 vCPUs (AMD EPYC).", "r²SCAN single point, 4 runs (11 atoms): from 6 s (196 k-points, light settings) to 10 s (196 k-points, spin-polarised, light settings) on 4 vCPUs (Intel Xeon), summing to 33 s.", "r²SCAN relaxation (11 atoms, 256 k-points, 4 steps): 9 s on 16 vCPUs (Intel Xeon).", "r²SCAN single point with band energies (11 atoms, 256 k-points, bands at 126 k-points): 6 s on 16 vCPUs (Intel Xeon).", "Together these used 7.0 vCPU-minutes."]}}